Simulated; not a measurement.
{"formula": "SrPbCdO2Br2", "space_group": "Cm", "property": "band gap", "method": {"name": "HSE06, without phonons or spin–orbit coupling, but for the values that name the coupling", "program": "dft", "known_error": "In our tests on ten halides of Tl or Pb, HSE06 without spin–orbit coupling missed the measured gap by 0.3 eV on average, either way."}, "notes": ["HSE06's band edges were sought on its k-mesh, at points where the ground state's bands lie at or near their edges, and where its own levels pointed to a narrower gap. So a place that symmetry doesn't fix is usually taken from those bands, and is only rough.", "The change that spin–orbit coupling makes to the gap is from HSE06 made self-consistent with it.", "In our tests on five halides of Tl or Pb, HSE06's gap with the coupling was 0.4 to 1.0 eV narrower than the measured one.", "Coordinates of k are in the reciprocal axes of the conventional cell."], "structure": {"cell": {"a": 12.333, "b": 3.977, "c": 7.839, "beta": 122.19}, "sites": [["Sr", "2a", 0, 0, 0], ["Pb", "2a", 0.3858, 0, 0.5397], ["Cd", "2a", 0.1883, 0, 0.7487], ["O", "2a", 0.0013, 0, 0.6858], ["O", "2a", 0.3778, 0, 0.8226], ["Br", "2a", 0.6084, 0, 0.3999], ["Br", "2a", 0.7472, 0, 0.0646]], "relaxed_in": "r²SCAN", "starting_structure": "a calculated one from the Open Quantum Materials Database"}, "values": {"band_gap_eV": 3.85, "gap_type": "indirect, but nearly direct", "valence_top_at": "zone-boundary point k = (1, 0, 0)", "conduction_bottom_at": "near k = (1.08, 0, −0.21)", "least_direct_gap_eV": 3.87, "least_direct_gap_at": "zone-boundary point k = (1, 0, 0)", "band_gap_with_spin_orbit_eV": 3.6, "gap_type_with_spin_orbit": "indirect", "least_direct_gap_with_spin_orbit_eV": 3.67}, "ground_state": {"method": "r²SCAN", "program": "dft", "energy_above_hull_meV_per_atom": 0, "band_gap_eV": 3.26, "band_gap_with_spin_orbit_eV": 3.0, "magnetic_order": "none"}, "notes_on_the_results": {"notes": ["At their nearest, the two edges' k-points lie 0.18 Å⁻¹ apart."]}, "run_times": {"this_property": ["HSE06 single point with band energies, 2 runs (7 atoms): 9 s (36 k-points, bands at 6 k-points) and 14 s (30 k-points, bands at 4 k-points) on 16 vCPUs.", "HSE06+SOC single point with band energies (7 atoms, 30 k-points, bands at 4 k-points): 68 s on 16 vCPUs (AMD EPYC).", "Together these used 24 vCPU-minutes."]}}